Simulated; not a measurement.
{"formula": "Sr4Bi2O", "space_group": "P2_1/m", "property": "band gap", "method": {"name": "HSE06, without phonons or spin–orbit coupling, but for the values that name the coupling", "program": "dft", "known_error": "In our tests on 56 compounds of Tl, Pb or Bi, HSE06 without spin–orbit coupling missed the measured gap by 0.5 eV on average, and was usually too wide."}, "notes": ["The change that spin–orbit coupling makes to the gap is from HSE06 made self-consistent with it.", "The gap with the coupling is the one to compare with measurement.", "In our tests on 16 gaps under 4 eV, HSE06 with the coupling was 0.2 eV narrower than measured on average, and it can be 1 eV narrower in an ionic crystal.", "The remaining notes are on the crystal's structure and ground state.", "The ground state's two gaps alone don't show whether spin–orbit coupling has inverted the bands."], "caution": "Some of these results are doubtful; see the notes after them.", "structure": {"cell": {"a": 7, "b": 7.338, "c": 9.875, "beta": 110.8}, "sites": [["Sr", "2e", 0.0744, 0.25, 0.3461], ["Sr", "2e", 0.1292, 0.25, 0.953], ["Sr", "4f", 0.4925, 0.5085, 0.7327], ["Bi", "2e", 0.6936, 0.25, 0.0342], ["Bi", "2e", 0.8046, 0.25, 0.5829], ["O", "2e", 0.2852, 0.25, 0.2097]], "relaxed_in": "r²SCAN+rVV10", "starting_structure": "a calculated one from the Alexandria database"}, "values": {"band_gap_eV": 0.57, "gap_type": "direct", "valence_top_at": "Γ", "conduction_bottom_at": "Γ", "least_direct_gap_eV": 0.57, "band_gap_with_spin_orbit_eV": 0.13, "least_direct_gap_with_spin_orbit_eV": 0.13}, "ground_state": {"method": "r²SCAN+rVV10", "program": "dft", "energy_above_hull_meV_per_atom": 85, "band_gap_eV": 0.5, "band_gap_with_spin_orbit_eV": 0.14, "magnetic_order": "none"}, "notes_on_the_results": {"notes": ["In so narrow a gap the coupling may have inverted the bands, which this calculation doesn't check.", "The remaining notes are on the crystal's structure and ground state.", "The crystal lies 85 meV per atom above another structure of this formula, one from the Materials Project in space group I4mm."]}, "run_times": {"this_property": ["HSE06 single point with band energies (14 atoms, 30 k-points, bands at 6 k-points): 31 s on 32 vCPUs (AMD EPYC).", "HSE06 single point with band energies, 2 runs (14 atoms, bands at 6 k-points): 25 s (12 k-points) and 28 s (20 k-points) on 16 vCPUs (AMD EPYC).", "HSE06+SOC single point (14 atoms, 20 k-points): 2.4 min on 16 vCPUs (AMD EPYC).", "HSE06+SOC single point with band energies, 3 runs (14 atoms, 20 k-points, bands at 5 k-points): 2.8 to 3.1 min each on 32 vCPUs (AMD EPYC), summing to 8.9 min.", "Together these used 5.9 vCPU-hours."]}}